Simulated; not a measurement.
{"title": "Diffusion of Os through C49 TiSi₂, by Ti vacancies", "series": ["Guests in C49 TiSi₂, on the Ti site", "Os in silicides, on a metal's site"], "method": "Plane-wave PAW DFT in our DFT code, in a neutral periodic cell of the ideal crystal, of fixed size, at 0 K, with no zero-point energy or spin–orbit coupling. The learned potential PET-OMat-S 1.0 proposed starting structures, and gives none of the values. r²SCAN relaxed them with quicker settings: a 2×2×2 k-mesh, a smearing of 0.2 eV, coarser grids, larger cores for a host's late metals, and plane waves that fade out around 390 eV. r²SCAN's energies are single points at those structures, on a 5×5×5 mesh (interpolated from a coarser one) with that cutoff at 570 eV and a search for lower electronic and magnetic states, and are extrapolated from a smearing of 0.1 eV to none. PBEsol, RPBE and optB86b-vdW gave single points on the coarse mesh, with spin only where r²SCAN has moments and with those structures stretched to each one's own lattice, and take r²SCAN's correction for the mesh.", "search": "The potential found 21 forms and tried 129 paths between them. r²SCAN then made 22 relaxations, screened the saddles that could matter by single points, and made 16 climbing-image elastic bands, from bent starts. No saddle's vibrations were calculated. The search allows one vacancy, within 6.0 Å of the guest, and at most one host atom on a wrong site, so it leaves out clusters of vacancies. This is diffusion through the perfect lattice, while in a real film grain boundaries are often much faster.", "definitions": "The migration barrier is the highest saddle of the lowest path found on which the guest can travel without end, over the defect's lowest form. The pair has to travel as a whole, so the vacancy must also get round the guest, or leave it and come back. A binding energy is positive where the two attract. The activation energies are the highest saddle over the lone guest on its site, with and without the cost of making the vacancy, and hold at low temperature while few guests are paired. But where a vacancy costs less than the binding energy, most guests on these sites are paired in equilibrium, so the one with equilibrium vacancies counts from the pair, and equals the migration barrier. Clusters aren't allowed for. A guest that prefers another sort of site has to pay that difference too. A removed host atom goes to a reservoir at either of two limits. Each is where the host meets that pure element (hexagonal close-packed Ti; diamond-cubic Si) or, if that comes first, where the other element's vacancies cost nothing. Each method has its own limits, which are named as in r²SCAN. These are outer bounds, which ignore antisites, the host's other compounds and any that the guest would form. A relaxation volume is by how much the defect would swell the crystal at a fixed shape (which the bulk modulus also assumes), and directions are on the conventional cell's three axes.", "known_errors": "Against measurements, the main method's activation energies with equilibrium vacancies, taken at a pure element's chemical potential or midway between the two and not at these records' narrower limits, were 51% off on average (2.25 eV, and at worst 101% too high, for Mo in MoSi₂) for 10 cases in TiC, ZrC, NbC, NiAl, MoSi₂, TiSi₂, CoSi₂ and TiN, and 9 were too high. That misses our mark for the values. The other functionals erred alike. The cell's size and the search's limits explain a part. The rest, which wasn't tested, is probably that real samples are off stoichiometry, and diffuse by clusters of defects or along boundaries. So diffusion in a real film may be many decades faster. The barrier wasn't checked apart from the other terms. In tests, a final mesh 1.6 times as dense moved 9 barriers by 0.01 eV on average (0.4% of their size, and 0.03 eV at most), and 21 vacancies' formation energies by 0.03 eV on average (1.4% of their size, and 0.13 eV at most). Cells of twice the size moved 14 barriers by 0.09 eV on average (3.0% of their size, and 0.39 eV at most), and 12 vacancies' formation energies by 0.07 eV on average (2.3% of their size, and 0.29 eV at most). VASP in our DFT code's place moved 7 barriers by 0.01 eV on average (0.3% of their size, and 0.02 eV at most), and 4 vacancies' formation energies by 0.01 eV on average (0.3% of their size, and 0.02 eV at most). The search can miss a lower path or form. Of 53 routes that a test searched again, twice as hard and with other potentials, 4 ended with a saddle or a resting form over 0.1 eV lower, and 2 with one that much higher, by up to 23% of the barrier. Binding energies are less sure in proportion. The denser mesh moved 7 of them by 0.03 eV on average (9% of their size, and 0.06 eV at most), and the larger cells moved 10 by 0.04 eV (10%, and 0.14 eV at most).", "doubts": ["Some of these results are doubtful; see the notes after them."], "host": {"name": "C49 TiSi₂", "structure": "ZrSi₂ type (C49)", "space_group": "Cmcm (63)", "r²SCAN lattice constants, Å": [3.527, 13.514, 3.565], "r²SCAN bulk modulus, GPa": 139, "supercell": "120 sites, at least 13.2 Å from their images", "formation energy, eV per atom": {"r²SCAN": -0.55, "PBEsol": -0.67, "RPBE": -0.52, "optB86b-vdW": -0.57}, "r²SCAN mean Bader charges, e": {"Ti": 1.25, "Si": -0.62}, "r²SCAN chemical potentials, in eV from the pure elements'": {"Ti-rich (where Si vacancies cost nothing)": {"Ti": -0.25, "Si": -0.7}, "Si-rich": {"Ti": -1.66, "Si": 0.0}}}, "values": {"migration barrier, eV": {"r²SCAN": 4.33, "PBEsol": 4.46, "RPBE": 3.97, "optB86b-vdW": 4.15}, "vacancy's formation energy, eV": {"against pure Ti": {"r²SCAN": 2.93, "PBEsol": 2.94, "RPBE": 2.6, "optB86b-vdW": 2.79}, "Ti-rich (where Si vacancies cost nothing)": {"r²SCAN": 2.68, "PBEsol": 2.94, "RPBE": 2.4, "optB86b-vdW": 2.79}, "Si-rich": {"r²SCAN": 1.27, "PBEsol": 0.93, "RPBE": 1.03, "optB86b-vdW": 1.09}}, "activation energy with equilibrium vacancies, eV": {"Ti-rich (where Si vacancies cost nothing)": {"r²SCAN": 6.82, "PBEsol": 7.21, "RPBE": 6.21, "optB86b-vdW": 6.77}, "Si-rich": {"r²SCAN": 5.42, "PBEsol": 5.2, "RPBE": 4.84, "optB86b-vdW": 5.08}}, "binding energy of the lowest pair, eV": {"r²SCAN": 0.19, "PBEsol": 0.2, "RPBE": 0.16, "optB86b-vdW": 0.17}, "activation energy at a fixed concentration of vacancies, eV": {"r²SCAN": 4.14, "PBEsol": 4.27, "RPBE": 3.81, "optB86b-vdW": 3.98}, "r²SCAN binding energy of a pair 4.69 Å apart, partly with the quicker settings, eV": 0.03, "the path's highest hop that moves the guest": {"in which": "the guest moves 2.52 Å", "its top over the lowest pair, eV": {"r²SCAN": 3.81, "PBEsol": 3.97, "RPBE": 3.45, "optB86b-vdW": 3.67}}, "directions": "That barrier is for travel along [1 0 0] or any equivalent. A vacancy that goes further than 6.0 Å from the guest wasn't tried, and might open more directions at that barrier.", "migration barrier within the (0 1 0) plane or any equivalent (an upper bound), eV": {"r²SCAN": 4.92, "PBEsol": 5.01, "RPBE": 4.47, "optB86b-vdW": 4.72}, "migration barrier in all three dimensions (an upper bound), eV": {"r²SCAN": 6.41, "PBEsol": 6.72, "RPBE": 6.0, "optB86b-vdW": 6.28}, "agreement": "r²SCAN, PBEsol, RPBE and optB86b-vdW put the migration barrier from 3.97 to 4.46 eV, a spread of 11% of r²SCAN's value."}, "rates": {"about": "Each is log₁₀ of a rate in s⁻¹, as ν exp(−E/kT) with that functional's energy. ν is 5.8 THz, the frequency in a sine-shaped well of the limiting hop's r²SCAN height, length and mass. That leaves out the entropy and the number of equivalent hops, which can add two or more decades, and an error of 0.1 eV is 0.75 decades at 400 °C.", "one pair's passages over the highest saddle": {"100 °C": {"r²SCAN": -45.8, "PBEsol": -47.5, "RPBE": -40.8, "optB86b-vdW": -43.3}, "400 °C": {"r²SCAN": -19.7, "PBEsol": -20.7, "RPBE": -16.9, "optB86b-vdW": -18.3}, "800 °C": {"r²SCAN": -7.6, "PBEsol": -8.2, "RPBE": -5.9, "optB86b-vdW": -6.7}}}, "the lowest form, in r²SCAN": {"form": "The guest is on a site of Ti, 0.34 Å from its centre. Empty site: Ti (3.5 Å from the guest).", "guest's nearest atoms' distances, Å": {"Si": [2.44, 2.49, 2.49, 2.5, 2.5, 2.55, 2.69, 2.69, 3.04, 3.06]}, "guest's Bader charge, e": -1.3, "guest's Bader volume, Å³": 19.8, "guest's moment, μB": 0.0, "relaxation volume, Å³": -4.9, "atoms around the guest (x y z from it, Å)": "Si -0.01 -1.70 1.74; Si 1.79 -1.73 -0.10; Si -1.80 -1.72 -0.10; Si 1.64 0.85 1.68; Si -1.65 0.85 1.68; Si -0.01 -1.68 -1.92; Si 1.69 0.91 -1.87; Si -1.71 0.91 -1.87; Si 1.75 2.49 -0.10; Si -1.77 2.49 -0.10"}, "the highest saddle, in r²SCAN": {"on a hop in which": "an atom of Ti moves 3.52 Å", "guest's nearest atoms' distances, Å": {"Si": [2.28, 2.31, 2.33, 2.47, 2.64, 2.73, 2.78, 2.94], "Ti": [2.88]}, "guest's Bader charge, e": -1.9, "guest's Bader volume, Å³": 20.9, "guest's moment, μB": 0.0, "relaxation volume, Å³": 12.8, "atoms around the guest (x y z from it, Å)": "Si 1.83 0.46 -1.28; Si -0.27 -1.16 1.97; Si -1.95 0.39 -1.23; Si -0.14 -2.14 -1.23; Si 1.64 1.98 0.61; Si -1.83 1.93 0.62; Si 1.56 -2.21 0.65; Ti -0.10 2.62 -1.19; Si 1.61 0.42 2.42; Ti -0.10 -0.16 -3.01; Si -1.90 0.47 2.50; Si -1.86 -2.61 0.86; Ti 3.41 -0.20 0.66"}, "path": {"about": "Energies here are r²SCAN's with the quicker settings, over form A, which is the lowest with the final ones. These hops can be repeated without end, and each round advances the guest by 1.76 Å along [1 0 0] on average.", "forms": {"A": {"energy, eV": 0.0, "form": "The guest is on a site of Ti, 0.34 Å from its centre. Empty site: Ti (3.5 Å from the guest)."}, "B": {"energy, eV": 0.17, "form": "The guest is on a site of Ti, 0.41 Å from its centre. Empty site: Ti (4.3 Å from the guest)."}, "C": {"energy, eV": 1.54, "form": "The guest lies off the sites, 1.89 Å from the nearest. Empty sites: Ti (2.7 Å from the guest), Ti (2.8 Å from the guest)."}}, "hops": [{"from": "B", "to": "B", "in which": "an atom of Ti moves 3.52 Å", "top, eV": 4.31}, {"from": "B", "to": "C", "in which": "the guest moves 2.33 Å", "top, eV": 3.33}, {"from": "C", "to": "B", "in which": "the guest moves 2.52 Å", "top, eV": 3.8}]}, "notes_on_the_results": {"doubts": ["A host atom's hop limits the path, and atoms can take wrong sites well under its top. Cycles with two host atoms on wrong sites weren't tried, so the barrier is an upper bound."]}, "run_times": ["r²SCAN relaxation of the perfect supercell, in our DFT code (120 atoms): 64 s on 16 vCPUs (AMD EPYC).", "r²SCAN single points at the full cutoff, on the fine mesh with a search for lower electronic states, and on the coarse mesh, in our DFT code, 9 runs (119 to 120 atoms): 33 to 62 s each on one H100.", "single points in PBEsol, RPBE, optB86b-vdW, in our DFT code, 4 runs (119 to 120 atoms): 10 to 32 s each on one H100.", "relaxations of a reference crystal or molecule in each functional, in our DFT code, 8 runs (2 to 8 atoms): 11 to 103 s each on 8 vCPUs (AMD EPYC, AMD EPYC 9755).", "a search for forms and paths with the learned potential PET-OMat-S 1.0, which only proposes structures (119 atoms): 1,385 s on 8 vCPUs (Intel Xeon).", "a stretch of the search for the lowest path, which is many r²SCAN relaxations and elastic bands, in our DFT code (119 atoms): 470 s on one H100.", "a search for single sites' forms with the learned potential PET-OMat-S 1.0, which only proposes structures, 2 runs (119 to 120 atoms): 55 to 320 s each on 4 vCPUs (AMD EPYC).", "r²SCAN relaxations of one site, in our DFT code, 2 runs (119 to 120 atoms): 164 to 204 s each on 8 vCPUs (AMD EPYC, AMD EPYC 9755)."]}